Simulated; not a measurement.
{"formula": "TiRuIr2", "space_group": "P4/mmm", "property": "band gap", "method": {"name": "HSE06, without phonons or spin–orbit coupling", "program": "dft", "known_error": "In our tests HSE06 closed several narrow gaps, of up to 0.3 eV, and an optical one of 0.75 eV. A zero can also be false where the real crystal has a lower symmetry."}, "values": {"band_gap_eV": 0.0, "band_gap_with_spin_orbit_eV": null}, "structure": {"cell": {"a": 3.849, "c": 3.831}, "sites": [["Ti", "1a", 0, 0, 0], ["Ru", "1c", 0.5, 0.5, 0], ["Ir", "2e", 0, 0.5, 0.5]], "relaxed_in": "r²SCAN", "starting_structure": "a calculated one from the Alexandria database"}, "ground_state": {"method": "r²SCAN", "program": "dft", "energy_above_hull_meV_per_atom": 53, "band_gap_eV": 0.0, "band_gap_with_spin_orbit_eV": 0.0, "magnetic_order": "none"}, "notes_on_the_results": {"notes": ["HSE06 with spin–orbit coupling wasn't run, since so plain a metal would have no gap with it either."]}, "run_times": {"this_property": ["HSE06 single point with band energies (4 atoms, 250 k-points, bands at 5 k-points): 7 s on 16 vCPUs (AMD EPYC)."]}}